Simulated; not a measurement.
{"formula": "AgVP2S6", "space_group": "P2/c", "property": "orbital make-up of the electronic states", "method": {"name": "r²SCAN+rVV10, with Löwdin's projections of the states", "program": "our DFT code", "known_error": "In our tests on 61 crystals, our DFT code and VASP agreed within 0.05 eV on a centre and 1 point on a share nine times in ten, but another choice of orbitals often changes a share by 10 to 60% of itself, and typically moves a centre by 0.1 eV, or by 0.3 for an early metal's d and 0.7 for a metal's p."}, "notes": ["Our DFT code projects the states on free atoms' orbitals, made orthogonal by Löwdin's method, and our own script averages over energy, so counts and shares are approximate.", "A shell's centre is the mean energy of the middle 80% of its filled states, over all its element's atoms, and its marks are the means around their 10% and 90% points. Its count includes its share of the bonds, so a formally empty shell has one too.", "Energies are from the valence-band top, and states are counted down to −12 eV, or −17 for V 3d, P 3p and S 3p. A shell may have gaps between its marks, so its centre is a mean and needn't be a level. Weight in a distant band can pull a mark far out, and the centre too.", "The shares of the highest filled and the lowest empty state are means over any states that are degenerate with them. Those within 0.3 eV can differ, since a flatter band nearby can outweigh that state.", "The rest of the states lies in shells that aren't named, such as most elements' outer s, or in no orbital, as between the atoms. Most metals' empty p shells aren't projected on, so their neighbours' counts and shares take in part of that weight.", "The remaining notes are on the crystal's structure and ground state.", "Without a U, the gap in r²SCAN+rVV10 of a compound with moments on an open d shell can be several times too narrow.", "r²SCAN+rVV10 can choose the wrong magnetic order, or give one to a crystal that really has none."], "caution": "The crystal's structure or ground state is in some doubt; see the notes after the results.", "values": {"filled_shells": {"Ag 4d": {"electrons_per_atom": 9.9, "centre_eV": -2.76, "lower_mark_eV": -3.8, "upper_mark_eV": -0.9}, "V 3d": {"electrons_per_atom": 3.6, "centre_eV": -1.89, "lower_mark_eV": -5.3, "upper_mark_eV": -0.3}, "P 3p": {"electrons_per_atom": 2.9, "centre_eV": null, "lower_mark_eV": null, "upper_mark_eV": -2.5}, "S 3p": {"electrons_per_atom": 4.5, "centre_eV": -3.15, "lower_mark_eV": -6.5, "upper_mark_eV": -0.8}}, "shares_within_0.3_eV_of_the_valence_band_top_percent": {"S 3p": 56, "Ag 4d": 19, "V 3d": 18, "P 3p": 3, "the rest": 4}, "shares_within_0.3_eV_of_the_conduction_band_bottom_percent": {"V 3d": 76, "S 3p": 18, "P 3p": 2, "Ag 4d": 1, "the rest": 4}, "shares_of_the_highest_filled_state_percent": {"S 3p": 60, "Ag 4d": 21, "V 3d": 12, "P 3p": 1, "the rest": 5}, "shares_of_the_lowest_empty_state_percent": {"V 3d": 77, "S 3p": 15, "P 3p": 2, "Ag 4d": 1, "the rest": 5}}, "structure": {"cell": {"a": 6.767, "b": 10.647, "c": 5.929, "beta": 106.62}, "sites": [["Ag", "2e", 0, 0.0641, 0.25], ["V", "2e", 0, 0.4183, 0.25], ["P", "4g", 0.1705, 0.2529, 0.8003], ["S", "4g", 0.2284, 0.421, 0.991], ["S", "4g", 0.2402, 0.2694, 0.4882], ["S", "4g", 0.2826, 0.1023, 0.9851]], "relaxed_in": "r²SCAN+rVV10", "starting_structure": "a measured one from the Crystallography Open Database"}, "ground_state": {"method": "r²SCAN+rVV10", "program": "our DFT code", "energy_above_hull_meV_per_atom": 0, "magnetic_order": "antiferromagnetic"}, "notes_on_the_results": {"notes": ["Part of P 3p lies far down, among the s bands, which pull its lower mark down to −13.7 eV, and can pull its centre too, which comes out at −7.55 eV, so neither is given as a value.", "The remaining notes are on the crystal's structure and ground state.", "Against the structure on which the magnetic orders were first compared, the lowest one's relaxation strains the crystal by up to 1.5% and shifts atoms by up to 0.13 Å."]}, "run_times": {"this_property": ["Our DFT code, r²SCAN+rVV10 single point with density of states (20 atoms, 75 k-points, 540-point k-mesh for the density of states, spin-polarised): 2.2 min on 16 vCPUs (AMD EPYC)."]}}